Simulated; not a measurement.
{"formula": "Sr3GeO", "space_group": "Pnma", "property": "point defect", "of": {"defect": "interstitial O"}, "method": {"name": "r²SCAN+rVV10 supercell at one k-point, searched from several starting structures in PBEsol, corrected for its size, and set against HSE06's band edges", "program": "VASP 6.6.1, with our DFT code for the band edges and the permittivity, and pydefect 0.10.1 for the correction", "known_error": "This sort of defect wasn't checked systematically, but donors' levels deeper than 0.1 eV were 0.4 eV from measured ones on average, and anion vacancies' 0.6 eV; formation energies were 0.5 eV off for Schottky and Frenkel pairs, nearly all in halides, and a like calculation of neutral oxygen vacancies was 0.8 eV off."}, "notes": ["Charges from 0 to −2 were calculated, in a supercell of 60 atoms whose images lie 10.1 Å apart. There, at one mean-value k-point, away from Γ, VASP relaxed nine defect structures with PBEsol, and then, with r²SCAN+rVV10, the best at each charge that the defect held. A relaxation stops, often at its first step in the second functional, once it is predicted to gain under 4 meV more in the first or 8 meV in the second, and that gain is counted. One that runs out of steps may have up to 50 meV left. The size correction (after Kumagai and Oba) uses a static permittivity of 25 to 28 by axis.", "O₂ is taken as no richer than at 1000 K and 1 bar, and all else is at 0 K.", "Only its likeliest places were calculated, so a lower one may have been missed. Only the nearest neighbours are listed, so longer bonds may be left out."], "caution": "Some of these results are doubtful; see the notes after them.", "values": {"host_band_gap_eV": 0.73, "stable_charges": [0], "further_charges_may_be_stable": true, "transition_levels": [], "formation_energy_with_fermi_level_at_valence_band_top_eV": {"0": 1.38, "-1": 2.33, "-2": 3.08}, "formation_energy_with_fermi_level_in_mid_gap_eV": 1.38, "growth_for_these_energies": {"favours_the_defect": "most", "chemical_potentials_from_elements_at_0_K_eV": {"O": -5.46}, "in_equilibrium_with": ["solid SrO from the Materials Project", "solid SrGe from the Materials Project"]}, "opposite_growth": {"chemical_potentials_from_elements_at_0_K_eV": {"O": -6.2}, "in_equilibrium_with": ["elemental Sr", "solid Sr₂Ge from the Materials Project"], "adds_to_formation_energy_eV": 0.73}}, "structure": {"cell": {"a": 7.109, "b": 10.06, "c": 7.109}, "sites": [["Sr", "4c", 0.0073, 0.25, 0.0575], ["Sr", "8d", 0.2234, 0.0298, 0.7231], ["Ge", "4c", 0.4804, 0.25, -0.0045], ["O", "4a", 0, 0, 0]], "relaxed_in": "r²SCAN+rVV10", "starting_structure": "a measured one from the Crystallography Open Database"}, "ground_state": {"method": "r²SCAN+rVV10", "program": "our DFT code", "energy_above_hull_meV_per_atom": 0, "magnetic_order": "none"}, "notes_on_the_results": {"notes": ["Aligned by the mean electrostatic potential, HSE06's valence-band top lies 0.15 eV below r²SCAN+rVV10's, and its conduction-band bottom 0.06 eV above r²SCAN+rVV10's, whose gap is 0.52 eV with the supercell's settings. Unless it is said below, a deep level stays put while those edges move, so its depth changes by that edge's shift.", "The defect is neutral at every Fermi level, with no level in the gap. No negative state was found to be stable in the gap (though the crossing (0/−1) lies only 0.22 eV inside the conduction band).", "At a charge of 0, it has 1 Ge at 1.97 Å.", "At a charge of −2 it or the atoms near it can rearrange, but the best such structure that was found misses being stable by 0.24 eV where it comes nearest: it has 5 Sr at 2.23 to 2.54 Å.", "From its element at 0 K, whatever else that would form, it costs 5.46 eV less.", "At a charge of 0 at least one starting structure didn't settle, or rearranged the whole cell, and is left out. No run was made at a positive charge, since the search stops where PBEsol shows no level of the defect's own for more holes, so such a state isn't ruled out.", "The remaining notes are on the crystal's structure and ground state.", "At its size, the gap in r²SCAN+rVV10 is typically 20 to 40% too narrow, by our tests, and can be under half the real one."]}, "run_times": {"this_property": ["Our DFT code, r²SCAN single point, 2 runs (20 atoms): 15 s (24 k-points) and 24 s (72 k-points) on 4 vCPUs (AMD EPYC).", "Our DFT code, r²SCAN single point with band energies (20 atoms, 54 k-points, bands at 74 k-points): 22 s on 16 vCPUs (AMD EPYC).", "Our DFT code, r²SCAN single point with band energies, 2 runs (20 atoms): 18 s (32 k-points, bands at 4 k-points) and 21 s (54 k-points, bands at 5 k-points) on 4 vCPUs (AMD EPYC).", "Our DFT code, HSE06 single point (20 atoms, 32 k-points): 92 s on 32 vCPUs (AMD EPYC).", "Our DFT code, r²SCAN DFPT Γ-point phonons, permittivity and Born charges with their ground state (20 atoms, 72 k-points): 42 min on 16 vCPUs (AMD EPYC).", "Our DFT code, r²SCAN DFPT permittivity and Born charges with their ground state (20 atoms, 294 k-points, further k-points of its own for the field's response): 8.3 min on 16 vCPUs (AMD EPYC).", "pydefect, finite-size charge corrections, 12 runs: 2 to 5 s each on 4 vCPUs (AMD EPYC), summing to 40 s.", "Its runs, timed or not, include those on the perfect crystal, and any on an element, but not those behind its hull of competing phases."]}}